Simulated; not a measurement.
{"formula": "CsK2NpO4", "space_group": "C2/m", "property": "orbital make-up of the electronic states", "method": {"name": "r²SCAN+U (U = 1 eV on Np), with Löwdin's projections of the states", "program": "dft", "known_error": "We haven't tested it with a U on an f shell, and without a U another choice of orbitals often changes a share by 10 to 60% of itself, and typically moves a centre by 0.1 eV, or by 0.3 for an early metal's d and 0.7 for a metal's p."}, "notes": ["The DFT code projects the states on free atoms' orbitals, made orthogonal by Löwdin's method, and our own script averages over energy, so counts and shares are approximate.", "A shell's centre is the mean energy of the middle 80% of its filled states, over all its element's atoms, and its marks are the means around their 10% and 90% points. Its count includes its share of the bonds, so a formally empty shell has one too.", "What a shell has below the lowest energy that is counted, as in the 2s bands of N, O and F, is left out, so its count can be short.", "Energies are from the valence-band top, and states are counted down to −12 eV, or −17 for Cs 5p and K 3p. A shell may have gaps between its marks, so its centre is a mean and needn't be a level. Weight in a distant band can pull a mark far out, and the centre too.", "The U lowers the filled states of the shell that it acts on and raises the empty ones, so these figures depend on its size.", "In reality the 5f states of Np are much changed by spin–orbit coupling and by correlation, which are left out, so their figures are only a rough guide.", "The shares of the highest filled and the lowest empty state are means over any states that are degenerate with them. Those within 0.3 eV can differ, since a flatter band nearby can outweigh that state.", "The empty d shell of Cs isn't projected on, so the other atoms' shares take in part of that weight.", "The d shell of Np is wide enough to take in part of the neighbours' states, so its weight in the filled states can be too high.", "These states are calculated without spin–orbit coupling, which would split Cs 5p.", "The remaining notes are on the crystal's structure and ground state.", "The ground state's moments on neptunium are the spins alone, without the orbital moments that spin–orbit coupling brings. The real moments on neptunium, and their order, may be quite different, or they may vanish.", "With spin–orbit coupling a gap in r²SCAN+U is usually too narrow, so it needn't be nearer the real one than the gap without.", "r²SCAN+U can choose the wrong magnetic order, or give one to a crystal that really has none."], "caution": "Some of these results are doubtful; see the notes after them.", "values": {"filled_shells": {"Cs 5p": {"electrons_per_atom": 5.9, "centre_eV": -8.88, "lower_mark_eV": -9.6, "upper_mark_eV": -7.9}, "K 3p": {"electrons_per_atom": 5.9, "centre_eV": -13.92, "lower_mark_eV": -14.3, "upper_mark_eV": -13.7}, "Np 6d": {"electrons_per_atom": 1.6, "centre_eV": -3.52, "lower_mark_eV": -4.4, "upper_mark_eV": -2.4}, "Np 5f": {"electrons_per_atom": 3.7, "centre_eV": -1.59, "lower_mark_eV": -3.1, "upper_mark_eV": -0.2}, "O 2p": {"electrons_per_atom": 4.8, "centre_eV": -2.72, "lower_mark_eV": -4.0, "upper_mark_eV": -1.6}}, "shares_within_0.3_eV_of_the_valence_band_top_percent": {"Np 5f": 76, "O 2p": 20, "Np 6d": 1, "the rest": 2}, "shares_within_0.3_eV_of_the_conduction_band_bottom_percent": {"Np 5f": 24, "O 2p": 4, "the rest": 72}, "shares_of_the_highest_filled_state_percent": {"Np 5f": 79, "O 2p": 20, "the rest": 1}, "shares_of_the_lowest_empty_state_percent": {"Np 5f": 24, "O 2p": 3, "the rest": 73}, "other_spins_edge_below_the_valence_band_top_eV": 1.22, "other_spins_edge_above_the_conduction_band_bottom_eV": 0.29, "top_and_bottom_have_opposite_spins": false}, "structure": {"cell": {"a": 12.423, "b": 3.603, "c": 7.301, "beta": 98.89}, "sites": [["Cs", "2a", 0, 0, 0], ["K", "4i", 0.2497, 0, 0.7055], ["Np", "2d", 0, 0.5, 0.5], ["O", "4i", 0.0961, 0, 0.4076], ["O", "4i", 0.4007, 0, 0.2604]], "relaxed_in": "r²SCAN+U (U = 1 eV on Np)", "starting_structure": "a calculated one from the Alexandria database"}, "ground_state": {"method": "r²SCAN+U", "program": "dft", "energy_above_hull_meV_per_atom": 31, "magnetic_order": "ferromagnetic", "kind_of_order_is_decided_in_this_method": false}, "notes_on_the_results": {"notes": ["The highest energy at which Cs 5p holds most of the states is −7.98 eV, and the next band begins 3.65 eV above that. The highest energy at which K 3p holds most of the states is −13.58 eV, and the next band begins 3.50 eV above that.", "The rest of the states lies in shells that aren't named, such as most elements' outer s, or in no orbital, as between the atoms. At the conduction-band bottom it is so large that the named shells are a poor description. Most metals' empty p shells aren't projected on, so their neighbours' counts and shares take in part of that weight.", "The remaining notes are on the crystal's structure and ground state.", "The magnetic order is undecided, since the lowest states are too close to rank with confidence.", "The gap depends on the order: in r²SCAN+U and on the same k-points, another state, with opposed spins and no net moment, has a gap that is 0.13 eV wider.", "The electrons with a U may settle in several states, and this is the lowest that a search found in this cell."]}, "run_times": {"this_property": ["r²SCAN+U single point with density of states (8 atoms, 196 k-points, 2,048-point k-mesh for the density of states, spin-polarised): 2.1 min on 16 vCPUs (Intel Xeon)."]}}